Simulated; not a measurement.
{"material": "amorphous In₀.₆Sc₀.₄O₁.₅ on GaN", "family": "amorphous insulators on GaN and silicon carbide", "design": {"channel": "GaN", "host": "In", "guest": "Sc", "share": 0.4, "nitrogen": 0}, "what": "one periodic stack of amorphous In₀.₆Sc₀.₄O₁.₅ and GaN(0001), with two interfaces", "formula": "Ga120In29Sc19H18N120O81", "method": "Quenched from the melt with the learned potential PET-MAD, and partly relaxed in r²SCAN with the channel's inner planes held. The barriers use this stack's line-up, HSE06 edges for the channel, and dielectric-dependent PBE0 edges for the vibrating glass. The channel is two mirrored halves, whose backs are capped with hydrogen and face each other across a gap.", "check_against_measurements": {"summary": "Barriers for holes were compared with 18 photoemission values from three groups, mostly of simple oxides on GaN. A change of insulator within one group's values was 0.63 eV off, against 1.03 eV for predicting no change, but among the metal oxides alone it was hardly better than predicting no change. Barriers for electrons failed the same check (1.6 eV off, no better than no change), and oxynitrides, the interface's own dipole and the other properties are unchecked.", "properties": {"barrier for holes": {"bar": "missed, with an error in a change of 0.63 eV, where 0.5 was allowed and predicting no change gives 1.03", "least_change_taken_as_resolved": "0.65 eV"}}, "failed": {"barrier for electrons": "an error in a change of 1.63 eV, against a bar of 0.50 and 1.60 for predicting no change"}}, "known_limit": "Against 12 measured cases on GaN and SiC, ten of this method's conduction edges were within about 0.8 eV, as often high as low. MgO's was about 3 eV too low, and that of an oxide of Al and Ti 1.5 eV too high. So a change in the barrier for electrons between insulators was no better than predicting none.", "caveats": ["By our own rule, a cell is partly crystallised if its cations' strongest Bragg peak is over half a perfect crystal's. Glassy ones have 0.15 to 0.4 of it, and some lie between.", "The hybrid's gaps of these glasses can miss those of real films by about 2 eV either way. Silica's is 9.9 eV against a measured 8.9 (Afanas'ev and Stesmans, 2000), and MgO's barriers on GaN are 2.3 eV for holes and 0.1 for electrons, against a measured 1.2 and 2.8 (Supardan and colleagues, 2019)."], "quench_ps": 13.8, "partly_crystallised": false, "strongest_bragg_peak_of_the_cations": 0.251, "barriers_ev": {"electrons": -0.799, "holes": 1.268}, "r2scan_gap_at_one_k_point_ev": 1.522, "largest_force_left_ev_angstrom": 0.042, "structure_from_learned_potential": {"lattice_angstrom": [[9.567, 5.524, 0.0], [-9.567, 5.524, 0.0], [0.0, 0.0, 47.552]], "sites_fractional": [["Ga", 0.0037, 0.4992, 0.5884], ["Ga", 0.1705, 0.8319, 0.5898], ["Ga", 0.0029, 0.0022, 0.5887], ["Ga", 0.1686, 0.3319, 0.5906], ["Ga", 0.3381, 0.6661, 0.5917], ["Ga", 0.3354, 0.1671, 0.5891], ["Ga", 0.5041, 0.5012, 0.5897], ["Ga", 0.6675, 0.8321, 0.5914], ["Ga", 0.5037, 0.9989, 0.5905], ["Ga", 0.6705, 0.3337, 0.5886], ["Ga", 0.8358, 0.6675, 0.5881], ["Ga", 0.8362, 0.1657, 0.5897], ["N", 0.1722, 0.6668, 0.5765], ["N", 0.3361, 0.999, 0.5769], ["N", 0.1695, 0.1667, 0.5757], ["N", 0.3355, 0.4997, 0.5772], ["N", 0.5015, 0.8321, 0.577], ["N", 0.5035, 0.3348, 0.5759], ["N", 0.6684, 0.6683, 0.5762], ["N", 0.8328, 0.9975, 0.5767], ["N", 0.6698, 0.166, 0.5762], ["N", 0.8372, 0.5008, 0.5757], ["N", 0.0048, 0.8348, 0.5762], ["N", 0.0024, 0.3311, 0.5761], ["Ga", 0.168, 0.6669, 0.5356], ["Ga", 0.3338, 0.9998, 0.5357], ["Ga", 0.1672, 0.167, 0.5352], ["Ga", 0.3334, 0.5, 0.536], ["Ga", 0.5, 0.8328, 0.536], ["Ga", 0.5004, 0.3338, 0.5352], ["Ga", 0.6664, 0.6672, 0.5354], ["Ga", 0.8327, 0.9993, 0.5356], ["Ga", 0.667, 0.1663, 0.5354], ["Ga", 0.8338, 0.5, 0.535], ["Ga", 0.001, 0.8338, 0.5353], ["Ga", 0.0004, 0.3326, 0.5354], ["N", 0.0, 0.5, 0.522], ["N", 0.1667, 0.8333, 0.522], ["N", 0.0, 0.0, 0.522], ["N", 0.1667, 0.3333, 0.522], ["N", 0.3333, 0.6667, 0.522], ["N", 0.3333, 0.1667, 0.522], ["N", 0.5, 0.5, 0.522], ["N", 0.6667, 0.8333, 0.522], ["N", 0.5, 0.0, 0.522], ["N", 0.6667, 0.3333, 0.522], ["N", 0.8333, 0.6667, 0.522], ["N", 0.8333, 0.1667, 0.522], ["Ga", 0.0, 0.5, 0.4808], ["Ga", 0.1667, 0.8333, 0.4808], ["Ga", 0.0, 0.0, 0.4808], ["Ga", 0.1667, 0.3333, 0.4808], ["Ga", 0.3333, 0.6667, 0.4808], ["Ga", 0.3333, 0.1667, 0.4808], ["Ga", 0.5, 0.5, 0.4808], ["Ga", 0.6667, 0.8333, 0.4808], ["Ga", 0.5, 0.0, 0.4808], ["Ga", 0.6667, 0.3333, 0.4808], ["Ga", 0.8333, 0.6667, 0.4808], ["Ga", 0.8333, 0.1667, 0.4808], ["N", 0.1667, 0.6667, 0.4673], ["N", 0.3333, 1.0, 0.4673], ["N", 0.1667, 0.1667, 0.4673], ["N", 0.3333, 0.5, 0.4673], ["N", 0.5, 0.8333, 0.4673], ["N", 0.5, 0.3333, 0.4673], ["N", 0.6667, 0.6667, 0.4673], ["N", 0.8333, 1.0, 0.4673], ["N", 0.6667, 0.1667, 0.4673], ["N", 0.8333, 0.5, 0.4673], ["N", 0.0, 0.8333, 0.4673], ["N", 1.0, 0.3333, 0.4673], ["Ga", 0.1667, 0.6667, 0.4262], ["Ga", 0.3333, 1.0, 0.4262], ["Ga", 0.1667, 0.1667, 0.4262], ["Ga", 0.3333, 0.5, 0.4262], ["Ga", 0.5, 0.8333, 0.4262], ["Ga", 0.5, 0.3333, 0.4262], ["Ga", 0.6667, 0.6667, 0.4262], ["Ga", 0.8333, 1.0, 0.4262], ["Ga", 0.6667, 0.1667, 0.4262], ["Ga", 0.8333, 0.5, 0.4262], ["Ga", 0.0, 0.8333, 0.4262], ["Ga", 1.0, 0.3333, 0.4262], ["N", 0.0, 0.5, 0.4127], ["N", 0.1667, 0.8333, 0.4127], ["N", 0.0, 0.0, 0.4127], ["N", 0.1667, 0.3333, 0.4127], ["N", 0.3333, 0.6667, 0.4127], ["N", 0.3333, 0.1667, 0.4127], ["N", 0.5, 0.5, 0.4127], ["N", 0.6667, 0.8333, 0.4127], ["N", 0.5, 0.0, 0.4127], ["N", 0.6667, 0.3333, 0.4127], ["N", 0.8333, 0.6667, 0.4127], ["N", 0.8333, 0.1667, 0.4127], ["Ga", 0.0, 0.5, 0.3716], ["Ga", 0.1667, 0.8333, 0.3716], ["Ga", 0.0, 0.0, 0.3716], ["Ga", 0.1667, 0.3333, 0.3716], ["Ga", 0.3333, 0.6667, 0.3716], ["Ga", 0.3333, 0.1667, 0.3716], ["Ga", 0.5, 0.5, 0.3716], ["Ga", 0.6667, 0.8333, 0.3716], ["Ga", 0.5, 0.0, 0.3716], ["Ga", 0.6667, 0.3333, 0.3716], ["Ga", 0.8333, 0.6667, 0.3716], ["Ga", 0.8333, 0.1667, 0.3716], ["N", 0.1667, 0.6667, 0.3581], ["N", 0.3333, 1.0, 0.3581], ["N", 0.1667, 0.1667, 0.3581], ["N", 0.3333, 0.5, 0.3581], ["N", 0.5, 0.8333, 0.3581], ["N", 0.5, 0.3333, 0.3581], ["N", 0.6667, 0.6667, 0.3581], ["N", 0.8333, 1.0, 0.3581], ["N", 0.6667, 0.1667, 0.3581], ["N", 0.8333, 0.5, 0.3581], ["N", 0.0, 0.8333, 0.3581], ["N", 1.0, 0.3333, 0.3581], ["H", 0.3333, 1.0, 0.3367], ["H", 0.1667, 0.1667, 0.3367], ["H", 0.3333, 0.5, 0.3367], ["H", 0.5, 0.8333, 0.3367], ["H", 0.6667, 0.6667, 0.3367], ["H", 0.6667, 0.1667, 0.3367], ["H", 0.8333, 0.5, 0.3367], ["H", 0.0, 0.8333, 0.3367], ["H", 1.0, 0.3333, 0.3367], ["Ga", 0.9985, 0.4999, 0.0006], ["Ga", 0.1624, 0.8301, 0.9983], ["Ga", 0.0, 0.999, 0.0018], ["Ga", 0.1626, 0.3317, 0.9988], ["Ga", 0.3286, 0.6623, 0.0002], ["Ga", 0.3288, 0.164, 0.0004], ["Ga", 0.4967, 0.4998, 0.9994], ["Ga", 0.6653, 0.8322, 0.9997], ["Ga", 0.4983, 0.0001, 0.9998], ["Ga", 0.6674, 0.332, 0.9989], ["Ga", 0.8303, 0.6636, 0.0001], ["Ga", 0.8325, 0.1681, 0.9972], ["N", 0.1655, 0.6671, 0.0137], ["N", 0.3299, 0.9971, 0.0129], ["N", 0.1656, 0.1684, 0.0139], ["N", 0.3291, 0.4961, 0.0136], ["N", 0.4977, 0.8321, 0.0128], ["N", 0.4988, 0.332, 0.0126], ["N", 0.6637, 0.6651, 0.0133], ["N", 0.8311, 0.0014, 0.0128], ["N", 0.6657, 0.165, 0.0129], ["N", 0.8301, 0.4976, 0.0137], ["N", 0.998, 0.8305, 0.014], ["N", 0.9977, 0.3316, 0.0131], ["Ga", 0.1667, 0.6671, 0.0544], ["Ga", 0.3326, 0.9991, 0.0541], ["Ga", 0.167, 0.1676, 0.0546], ["Ga", 0.3327, 0.499, 0.0543], ["Ga", 0.4999, 0.8332, 0.0541], ["Ga", 0.5003, 0.3333, 0.0539], ["Ga", 0.6663, 0.6664, 0.0543], ["Ga", 0.8328, 0.0009, 0.054], ["Ga", 0.6673, 0.1668, 0.0539], ["Ga", 0.8327, 0.4995, 0.0544], ["Ga", 0.0001, 0.8326, 0.0545], ["Ga", 0.9998, 0.3326, 0.054], ["N", 0.0, 0.5, 0.0681], ["N", 0.1667, 0.8333, 0.0681], ["N", 0.0, 0.0, 0.0681], ["N", 0.1667, 0.3333, 0.0681], ["N", 0.3333, 0.6667, 0.0681], ["N", 0.3333, 0.1667, 0.0681], ["N", 0.5, 0.5, 0.0681], ["N", 0.6667, 0.8333, 0.0681], ["N", 0.5, 0.0, 0.0681], ["N", 0.6667, 0.3333, 0.0681], ["N", 0.8333, 0.6667, 0.0681], ["N", 0.8333, 0.1667, 0.0681], ["Ga", 0.0, 0.5, 0.1092], ["Ga", 0.1667, 0.8333, 0.1092], ["Ga", 0.0, 0.0, 0.1092], ["Ga", 0.1667, 0.3333, 0.1092], ["Ga", 0.3333, 0.6667, 0.1092], ["Ga", 0.3333, 0.1667, 0.1092], ["Ga", 0.5, 0.5, 0.1092], ["Ga", 0.6667, 0.8333, 0.1092], ["Ga", 0.5, 0.0, 0.1092], ["Ga", 0.6667, 0.3333, 0.1092], ["Ga", 0.8333, 0.6667, 0.1092], ["Ga", 0.8333, 0.1667, 0.1092], ["N", 0.1667, 0.6667, 0.1227], ["N", 0.3333, 1.0, 0.1227], ["N", 0.1667, 0.1667, 0.1227], ["N", 0.3333, 0.5, 0.1227], ["N", 0.5, 0.8333, 0.1227], ["N", 0.5, 0.3333, 0.1227], ["N", 0.6667, 0.6667, 0.1227], ["N", 0.8333, 1.0, 0.1227], ["N", 0.6667, 0.1667, 0.1227], ["N", 0.8333, 0.5, 0.1227], ["N", 0.0, 0.8333, 0.1227], ["N", 1.0, 0.3333, 0.1227], ["Ga", 0.1667, 0.6667, 0.1639], ["Ga", 0.3333, 1.0, 0.1639], ["Ga", 0.1667, 0.1667, 0.1639], ["Ga", 0.3333, 0.5, 0.1639], ["Ga", 0.5, 0.8333, 0.1639], ["Ga", 0.5, 0.3333, 0.1639], ["Ga", 0.6667, 0.6667, 0.1639], ["Ga", 0.8333, 1.0, 0.1639], ["Ga", 0.6667, 0.1667, 0.1639], ["Ga", 0.8333, 0.5, 0.1639], ["Ga", 0.0, 0.8333, 0.1639], ["Ga", 1.0, 0.3333, 0.1639], ["N", 0.0, 0.5, 0.1773], ["N", 0.1667, 0.8333, 0.1773], ["N", 0.0, 0.0, 0.1773], ["N", 0.1667, 0.3333, 0.1773], ["N", 0.3333, 0.6667, 0.1773], ["N", 0.3333, 0.1667, 0.1773], ["N", 0.5, 0.5, 0.1773], ["N", 0.6667, 0.8333, 0.1773], ["N", 0.5, 0.0, 0.1773], ["N", 0.6667, 0.3333, 0.1773], ["N", 0.8333, 0.6667, 0.1773], ["N", 0.8333, 0.1667, 0.1773], ["Ga", 0.0, 0.5, 0.2185], ["Ga", 0.1667, 0.8333, 0.2185], ["Ga", 0.0, 0.0, 0.2185], ["Ga", 0.1667, 0.3333, 0.2185], ["Ga", 0.3333, 0.6667, 0.2185], ["Ga", 0.3333, 0.1667, 0.2185], ["Ga", 0.5, 0.5, 0.2185], ["Ga", 0.6667, 0.8333, 0.2185], ["Ga", 0.5, 0.0, 0.2185], ["Ga", 0.6667, 0.3333, 0.2185], ["Ga", 0.8333, 0.6667, 0.2185], ["Ga", 0.8333, 0.1667, 0.2185], ["N", 0.1667, 0.6667, 0.2319], ["N", 0.3333, 1.0, 0.2319], ["N", 0.1667, 0.1667, 0.2319], ["N", 0.3333, 0.5, 0.2319], ["N", 0.5, 0.8333, 0.2319], ["N", 0.5, 0.3333, 0.2319], ["N", 0.6667, 0.6667, 0.2319], ["N", 0.8333, 1.0, 0.2319], ["N", 0.6667, 0.1667, 0.2319], ["N", 0.8333, 0.5, 0.2319], ["N", 0.0, 0.8333, 0.2319], ["N", 1.0, 0.3333, 0.2319], ["H", 0.3333, 1.0, 0.2534], ["H", 0.1667, 0.1667, 0.2534], ["H", 0.3333, 0.5, 0.2534], ["H", 0.5, 0.8333, 0.2534], ["H", 0.6667, 0.6667, 0.2534], ["H", 0.6667, 0.1667, 0.2534], ["H", 0.8333, 0.5, 0.2534], ["H", 0.0, 0.8333, 0.2534], ["H", 1.0, 0.3333, 0.2534], ["O", 0.1538, 0.4313, 0.9074], ["O", 0.3405, 0.3321, 0.9131], ["O", 0.2746, 0.5311, 0.7354], ["Sc", 0.8886, 0.1951, 0.7119], ["Sc", 0.3257, 0.4949, 0.9359], ["In", 0.3174, 0.985, 0.9354], ["In", 0.4457, 0.9722, 0.768], ["O", 0.1614, 0.0535, 0.854], ["O", 0.4356, 0.4248, 0.7761], ["O", 0.859, 0.5135, 0.6718], ["Sc", 0.4545, 0.6116, 0.7696], ["In", 0.6209, 0.1427, 0.8352], ["O", 0.2831, 0.5441, 0.7956], ["In", 0.5524, 0.4788, 0.7093], ["O", 0.6912, 0.6564, 0.6804], ["O", 0.5186, 0.0146, 0.629], ["O", 0.6319, 0.9622, 0.9099], ["In", 0.7638, 0.6687, 0.7706], ["In", 0.975, 0.428, 0.8735], ["O", 0.3959, 0.0706, 0.6864], ["O", 0.9081, 0.332, 0.7866], ["O", 0.3726, 0.3723, 0.8529], ["O", 0.9152, 0.6956, 0.7321], ["O", 0.8477, 0.9323, 0.8602], ["O", 0.2942, 0.87, 0.8015], ["In", 0.7261, 0.8743, 0.8248], ["O", 0.48, 0.4895, 0.9607], ["O", 0.6262, 0.9652, 0.8501], ["O", 0.9633, 0.5194, 0.9094], ["O", 0.5115, 0.8176, 0.6896], ["O", 0.0041, 0.0009, 0.6276], ["O", 0.6302, 0.7154, 0.7962], ["In", 0.0987, 0.8045, 0.7616], ["O", 0.142, 0.6423, 0.6907], ["In", 0.2964, 0.4854, 0.8741], ["In", 0.6702, 0.9993, 0.6547], ["O", 0.011, 0.0039, 0.9636], ["O", 0.9226, 0.7706, 0.9106], ["Sc", 0.9226, 0.5371, 0.7109], ["Sc", 0.3449, 0.3342, 0.6507], ["O", 0.2004, 0.0448, 0.9095], ["O", 0.1542, 0.8106, 0.6293], ["In", 0.0005, 0.0531, 0.7677], ["In", 0.4876, 0.8155, 0.9399], ["O", 0.6829, 0.1835, 0.6742], ["In", 0.862, 0.343, 0.6519], ["O", 0.6603, 0.3229, 0.9599], ["O", 0.6677, 0.8339, 0.9604], ["O", 0.8381, 0.1965, 0.9586], ["In", 0.8423, 0.8462, 0.9415], ["Sc", 0.0138, 0.1575, 0.6538], ["In", 0.4945, 0.3301, 0.9416], ["O", 0.1657, 0.0381, 0.7461], ["O", 0.0204, 0.4962, 0.6268], ["O", 0.0018, 0.512, 0.9625], ["O", 0.1742, 0.3094, 0.6286], ["Sc", 0.2273, 0.6664, 0.817], ["O", 0.0552, 0.2308, 0.7342], ["O", 0.1574, 0.8224, 0.9593], ["O", 0.6532, 0.8317, 0.6305], ["Sc", 0.6973, 0.5137, 0.6509], ["Sc", 0.2135, 0.3606, 0.7068], ["O", 0.0832, 0.6179, 0.7794], ["O", 0.8438, 0.9326, 0.7358], ["In", 0.6483, 0.8975, 0.7254], ["O", 0.2989, 0.1618, 0.7987], ["O", 0.6106, 0.1232, 0.7921], ["O", 0.3457, 0.8445, 0.9111], ["Sc", 0.5747, 0.1951, 0.7086], ["O", 0.952, 0.0478, 0.9123], ["In", 0.6651, 0.163, 0.9333], ["Sc", 0.9898, 0.371, 0.935], ["Sc", 0.8495, 0.8018, 0.7069], ["In", 0.0145, 0.9329, 0.8832], ["O", 0.1157, 0.2607, 0.789], ["O", 0.3769, 0.4923, 0.6803], ["O", 0.0278, 0.8875, 0.6852], ["O", 0.8304, 0.0229, 0.6826], ["O", 0.5147, 0.5073, 0.6289], ["O", 0.7509, 0.4807, 0.7838], ["In", 0.0985, 0.4258, 0.7635], ["Sc", 0.0012, 0.8384, 0.6446], ["O", 0.0918, 0.3539, 0.8501], ["Sc", 0.5018, 0.1665, 0.6495], ["O", 0.6924, 0.3985, 0.7223], ["O", 0.3576, 0.1836, 0.6274], ["O", 0.4883, 0.1644, 0.7484], ["O", 0.8488, 0.1656, 0.629], ["In", 0.9067, 0.4984, 0.8092], ["O", 0.184, 0.1955, 0.678], ["O", 0.82, 0.3112, 0.8398], ["O", 0.3143, 0.1559, 0.9611], ["O", 0.3553, 0.3073, 0.7214], ["O", 0.4798, 0.8094, 0.7528], ["O", 0.1531, 0.3279, 0.9589], ["O", 0.8366, 0.67, 0.9617], ["O", 0.8372, 0.6767, 0.6266], ["In", 0.461, 0.8268, 0.8793], ["O", 0.44, 0.1102, 0.8526], ["O", 0.3381, 0.6661, 0.6312], ["O", 0.498, 0.1819, 0.9132], ["O", 0.5311, 0.3476, 0.6724], ["O", 0.9253, 0.3845, 0.7318], ["O", 0.4969, 0.9985, 0.9601], ["O", 0.3442, 0.6723, 0.85], ["In", 0.3186, 0.7252, 0.7165], ["O", 0.3356, 0.6472, 0.9618], ["Sc", 0.9872, 0.6604, 0.938], ["In", 0.9562, 0.2305, 0.8191], ["In", 0.508, 0.6697, 0.6565], ["Sc", 0.3563, 0.229, 0.7599], ["O", 0.6209, 0.651, 0.7376], ["In", 0.2677, 0.0093, 0.8257], ["Sc", 0.1674, 0.6526, 0.649], ["O", 0.8541, 0.0397, 0.7991], ["O", 0.6822, 0.3403, 0.6274], ["Sc", 0.8068, 0.0532, 0.8886], ["O", 0.0491, 0.5946, 0.8402], ["O", 0.0097, 0.3118, 0.6793], ["O", 0.9582, 0.8407, 0.7841], ["O", 0.4407, 0.6477, 0.9047], ["In", 0.3036, 0.352, 0.8123], ["In", 0.3523, 0.1995, 0.8807], ["O", 0.276, 0.8667, 0.7373], ["In", 0.7265, 0.2934, 0.7619], ["In", 0.2173, 0.0544, 0.7033], ["O", 0.6861, 0.1083, 0.7299], ["O", 0.8399, 0.2423, 0.9009], ["Sc", 0.1403, 0.1532, 0.9372]]}, "structure_after_r2scan": {"lattice_angstrom": [[9.567, 5.524, 0.0], [-9.567, 5.524, 0.0], [0.0, 0.0, 47.552]], "sites_fractional": [["Ga", 0.0028, 0.4998, 0.5889], ["Ga", 0.17, 0.8329, 0.5899], ["Ga", 0.0018, 0.0029, 0.5885], ["Ga", 0.1691, 0.3336, 0.5898], ["Ga", 0.3371, 0.6672, 0.5916], ["Ga", 0.3354, 0.1684, 0.5896], ["Ga", 0.5032, 0.5023, 0.59], ["Ga", 0.6666, 0.8333, 0.5922], ["Ga", 0.503, 0.0001, 0.5911], ["Ga", 0.6692, 0.3345, 0.5893], ["Ga", 0.8344, 0.6677, 0.5885], ["Ga", 0.8343, 0.1655, 0.5903], ["N", 0.1711, 0.6672, 0.5768], ["N", 0.336, 0.0004, 0.5773], ["N", 0.1694, 0.1675, 0.5759], ["N", 0.3356, 0.5013, 0.5771], ["N", 0.5013, 0.8336, 0.5774], ["N", 0.503, 0.3359, 0.5763], ["N", 0.6678, 0.6697, 0.5767], ["N", 0.8317, 0.9983, 0.577], ["N", 0.6691, 0.1671, 0.5767], ["N", 0.8363, 0.5013, 0.5762], ["N", 0.0038, 0.8352, 0.5765], ["N", 0.0011, 0.3314, 0.5765], ["Ga", 0.1679, 0.6669, 0.5356], ["Ga", 0.334, 0.0001, 0.5358], ["Ga", 0.1673, 0.167, 0.5352], ["Ga", 0.3337, 0.5005, 0.5358], ["Ga", 0.5002, 0.8333, 0.5361], ["Ga", 0.5005, 0.334, 0.5354], ["Ga", 0.6664, 0.6676, 0.5356], ["Ga", 0.8322, 0.9993, 0.5357], ["Ga", 0.6669, 0.1665, 0.5357], ["Ga", 0.8336, 0.5, 0.5352], ["Ga", 0.0008, 0.8337, 0.5353], ["Ga", 0.0, 0.3326, 0.5355], ["N", 0.0, 0.5, 0.522], ["N", 0.1667, 0.8333, 0.522], ["N", 0.0, 0.0, 0.522], ["N", 0.1667, 0.3333, 0.522], ["N", 0.3333, 0.6667, 0.522], ["N", 0.3333, 0.1667, 0.522], ["N", 0.5, 0.5, 0.522], ["N", 0.6667, 0.8333, 0.522], ["N", 0.5, 0.0, 0.522], ["N", 0.6667, 0.3333, 0.522], ["N", 0.8333, 0.6667, 0.522], ["N", 0.8333, 0.1667, 0.522], ["Ga", 0.0, 0.5, 0.4808], ["Ga", 0.1667, 0.8333, 0.4808], ["Ga", 0.0, 0.0, 0.4808], ["Ga", 0.1667, 0.3333, 0.4808], ["Ga", 0.3333, 0.6667, 0.4808], ["Ga", 0.3333, 0.1667, 0.4808], ["Ga", 0.5, 0.5, 0.4808], ["Ga", 0.6667, 0.8333, 0.4808], ["Ga", 0.5, 0.0, 0.4808], ["Ga", 0.6667, 0.3333, 0.4808], ["Ga", 0.8333, 0.6667, 0.4808], ["Ga", 0.8333, 0.1667, 0.4808], ["N", 0.1667, 0.6667, 0.4673], ["N", 0.3333, 1.0, 0.4673], ["N", 0.1667, 0.1667, 0.4673], ["N", 0.3333, 0.5, 0.4673], ["N", 0.5, 0.8333, 0.4673], ["N", 0.5, 0.3333, 0.4673], ["N", 0.6667, 0.6667, 0.4673], ["N", 0.8333, 1.0, 0.4673], ["N", 0.6667, 0.1667, 0.4673], ["N", 0.8333, 0.5, 0.4673], ["N", 0.0, 0.8333, 0.4673], ["N", 1.0, 0.3333, 0.4673], ["Ga", 0.1667, 0.6667, 0.4262], ["Ga", 0.3333, 1.0, 0.4262], ["Ga", 0.1667, 0.1667, 0.4262], ["Ga", 0.3333, 0.5, 0.4262], ["Ga", 0.5, 0.8333, 0.4262], ["Ga", 0.5, 0.3333, 0.4262], ["Ga", 0.6667, 0.6667, 0.4262], ["Ga", 0.8333, 1.0, 0.4262], ["Ga", 0.6667, 0.1667, 0.4262], ["Ga", 0.8333, 0.5, 0.4262], ["Ga", 0.0, 0.8333, 0.4262], ["Ga", 1.0, 0.3333, 0.4262], ["N", 0.0, 0.5, 0.4127], ["N", 0.1667, 0.8333, 0.4127], ["N", 0.0, 0.0, 0.4127], ["N", 0.1667, 0.3333, 0.4127], ["N", 0.3333, 0.6667, 0.4127], ["N", 0.3333, 0.1667, 0.4127], ["N", 0.5, 0.5, 0.4127], ["N", 0.6667, 0.8333, 0.4127], ["N", 0.5, 0.0, 0.4127], ["N", 0.6667, 0.3333, 0.4127], ["N", 0.8333, 0.6667, 0.4127], ["N", 0.8333, 0.1667, 0.4127], ["Ga", 0.0, 0.5, 0.3716], ["Ga", 0.1667, 0.8333, 0.3716], ["Ga", 0.0, 0.0, 0.3716], ["Ga", 0.1667, 0.3333, 0.3716], ["Ga", 0.3333, 0.6667, 0.3716], ["Ga", 0.3333, 0.1667, 0.3716], ["Ga", 0.5, 0.5, 0.3716], ["Ga", 0.6667, 0.8333, 0.3716], ["Ga", 0.5, 0.0, 0.3716], ["Ga", 0.6667, 0.3333, 0.3716], ["Ga", 0.8333, 0.6667, 0.3716], ["Ga", 0.8333, 0.1667, 0.3716], ["N", 0.1667, 0.6667, 0.3581], ["N", 0.3333, 1.0, 0.3581], ["N", 0.1667, 0.1667, 0.3581], ["N", 0.3333, 0.5, 0.3581], ["N", 0.5, 0.8333, 0.3581], ["N", 0.5, 0.3333, 0.3581], ["N", 0.6667, 0.6667, 0.3581], ["N", 0.8333, 1.0, 0.3581], ["N", 0.6667, 0.1667, 0.3581], ["N", 0.8333, 0.5, 0.3581], ["N", 0.0, 0.8333, 0.3581], ["N", 1.0, 0.3333, 0.3581], ["H", 0.3333, 1.0, 0.3367], ["H", 0.1667, 0.1667, 0.3367], ["H", 0.3333, 0.5, 0.3367], ["H", 0.5, 0.8333, 0.3367], ["H", 0.6667, 0.6667, 0.3367], ["H", 0.6667, 0.1667, 0.3367], ["H", 0.8333, 0.5, 0.3367], ["H", 0.0, 0.8333, 0.3367], ["H", 1.0, 0.3333, 0.3367], ["Ga", 0.9982, 0.5008, 0.0007], ["Ga", 0.1623, 0.8313, 0.9987], ["Ga", 0.9991, 0.9995, 0.0022], ["Ga", 0.1623, 0.3325, 0.9992], ["Ga", 0.3283, 0.6627, 0.0007], ["Ga", 0.3282, 0.1647, 0.0004], ["Ga", 0.4965, 0.5, 0.9995], ["Ga", 0.6644, 0.8327, 0.0001], ["Ga", 0.4976, 0.0008, 0.0002], ["Ga", 0.6662, 0.3327, 0.9991], ["Ga", 0.8306, 0.6647, 0.0007], ["Ga", 0.8318, 0.1691, 0.9974], ["N", 0.1653, 0.6678, 0.0137], ["N", 0.3297, 0.9983, 0.013], ["N", 0.1652, 0.1689, 0.0139], ["N", 0.3291, 0.4966, 0.0137], ["N", 0.497, 0.8327, 0.0129], ["N", 0.4982, 0.3324, 0.0127], ["N", 0.6632, 0.6656, 0.0134], ["N", 0.8304, 0.002, 0.0129], ["N", 0.6653, 0.1659, 0.0129], ["N", 0.8298, 0.4978, 0.0138], ["N", 0.9985, 0.8319, 0.0142], ["N", 0.9974, 0.3325, 0.0131], ["Ga", 0.1665, 0.6672, 0.0545], ["Ga", 0.3325, 0.9994, 0.0542], ["Ga", 0.1669, 0.1678, 0.0547], ["Ga", 0.3326, 0.4991, 0.0544], ["Ga", 0.4997, 0.8333, 0.0543], ["Ga", 0.5002, 0.3335, 0.054], ["Ga", 0.6662, 0.6664, 0.0544], ["Ga", 0.8326, 0.001, 0.0541], ["Ga", 0.6671, 0.1669, 0.054], ["Ga", 0.8327, 0.4995, 0.0545], ["Ga", 0.0003, 0.8329, 0.0547], ["Ga", 0.9996, 0.3328, 0.0541], ["N", 0.0, 0.5, 0.0681], ["N", 0.1667, 0.8333, 0.0681], ["N", 0.0, 0.0, 0.0681], ["N", 0.1667, 0.3333, 0.0681], ["N", 0.3333, 0.6667, 0.0681], ["N", 0.3333, 0.1667, 0.0681], ["N", 0.5, 0.5, 0.0681], ["N", 0.6667, 0.8333, 0.0681], ["N", 0.5, 0.0, 0.0681], ["N", 0.6667, 0.3333, 0.0681], ["N", 0.8333, 0.6667, 0.0681], ["N", 0.8333, 0.1667, 0.0681], ["Ga", 0.0, 0.5, 0.1092], ["Ga", 0.1667, 0.8333, 0.1092], ["Ga", 0.0, 0.0, 0.1092], ["Ga", 0.1667, 0.3333, 0.1092], ["Ga", 0.3333, 0.6667, 0.1092], ["Ga", 0.3333, 0.1667, 0.1092], ["Ga", 0.5, 0.5, 0.1092], ["Ga", 0.6667, 0.8333, 0.1092], ["Ga", 0.5, 0.0, 0.1092], ["Ga", 0.6667, 0.3333, 0.1092], ["Ga", 0.8333, 0.6667, 0.1092], ["Ga", 0.8333, 0.1667, 0.1092], ["N", 0.1667, 0.6667, 0.1227], ["N", 0.3333, 1.0, 0.1227], ["N", 0.1667, 0.1667, 0.1227], ["N", 0.3333, 0.5, 0.1227], ["N", 0.5, 0.8333, 0.1227], ["N", 0.5, 0.3333, 0.1227], ["N", 0.6667, 0.6667, 0.1227], ["N", 0.8333, 1.0, 0.1227], ["N", 0.6667, 0.1667, 0.1227], ["N", 0.8333, 0.5, 0.1227], ["N", 0.0, 0.8333, 0.1227], ["N", 1.0, 0.3333, 0.1227], ["Ga", 0.1667, 0.6667, 0.1639], ["Ga", 0.3333, 1.0, 0.1639], ["Ga", 0.1667, 0.1667, 0.1639], ["Ga", 0.3333, 0.5, 0.1639], ["Ga", 0.5, 0.8333, 0.1639], ["Ga", 0.5, 0.3333, 0.1639], ["Ga", 0.6667, 0.6667, 0.1639], ["Ga", 0.8333, 1.0, 0.1639], ["Ga", 0.6667, 0.1667, 0.1639], ["Ga", 0.8333, 0.5, 0.1639], ["Ga", 0.0, 0.8333, 0.1639], ["Ga", 1.0, 0.3333, 0.1639], ["N", 0.0, 0.5, 0.1773], ["N", 0.1667, 0.8333, 0.1773], ["N", 0.0, 0.0, 0.1773], ["N", 0.1667, 0.3333, 0.1773], ["N", 0.3333, 0.6667, 0.1773], ["N", 0.3333, 0.1667, 0.1773], ["N", 0.5, 0.5, 0.1773], ["N", 0.6667, 0.8333, 0.1773], ["N", 0.5, 0.0, 0.1773], ["N", 0.6667, 0.3333, 0.1773], ["N", 0.8333, 0.6667, 0.1773], ["N", 0.8333, 0.1667, 0.1773], ["Ga", 0.0, 0.5, 0.2185], ["Ga", 0.1667, 0.8333, 0.2185], ["Ga", 0.0, 0.0, 0.2185], ["Ga", 0.1667, 0.3333, 0.2185], ["Ga", 0.3333, 0.6667, 0.2185], ["Ga", 0.3333, 0.1667, 0.2185], ["Ga", 0.5, 0.5, 0.2185], ["Ga", 0.6667, 0.8333, 0.2185], ["Ga", 0.5, 0.0, 0.2185], ["Ga", 0.6667, 0.3333, 0.2185], ["Ga", 0.8333, 0.6667, 0.2185], ["Ga", 0.8333, 0.1667, 0.2185], ["N", 0.1667, 0.6667, 0.2319], ["N", 0.3333, 1.0, 0.2319], ["N", 0.1667, 0.1667, 0.2319], ["N", 0.3333, 0.5, 0.2319], ["N", 0.5, 0.8333, 0.2319], ["N", 0.5, 0.3333, 0.2319], ["N", 0.6667, 0.6667, 0.2319], ["N", 0.8333, 1.0, 0.2319], ["N", 0.6667, 0.1667, 0.2319], ["N", 0.8333, 0.5, 0.2319], ["N", 0.0, 0.8333, 0.2319], ["N", 1.0, 0.3333, 0.2319], ["H", 0.3333, 1.0, 0.2534], ["H", 0.1667, 0.1667, 0.2534], ["H", 0.3333, 0.5, 0.2534], ["H", 0.5, 0.8333, 0.2534], ["H", 0.6667, 0.6667, 0.2534], ["H", 0.6667, 0.1667, 0.2534], ["H", 0.8333, 0.5, 0.2534], ["H", 0.0, 0.8333, 0.2534], ["H", 1.0, 0.3333, 0.2534], ["O", 0.1471, 0.4249, 0.9079], ["O", 0.3358, 0.3316, 0.9134], ["O", 0.2565, 0.5319, 0.7353], ["Sc", 0.8737, 0.2048, 0.7129], ["Sc", 0.3216, 0.4931, 0.9363], ["In", 0.313, 0.9873, 0.9351], ["In", 0.4368, 0.9761, 0.7683], ["O", 0.139, 0.0536, 0.8547], ["O", 0.4005, 0.4176, 0.7797], ["O", 0.8469, 0.5101, 0.6727], ["Sc", 0.4395, 0.6125, 0.7708], ["In", 0.598, 0.1461, 0.8375], ["O", 0.2663, 0.5623, 0.7958], ["In", 0.5377, 0.4798, 0.71], ["O", 0.6838, 0.6584, 0.6814], ["O", 0.5164, 0.0172, 0.6298], ["O", 0.6252, 0.962, 0.9105], ["In", 0.7576, 0.7029, 0.7687], ["In", 0.9568, 0.4302, 0.8726], ["O", 0.3914, 0.0743, 0.6875], ["O", 0.8769, 0.3592, 0.7855], ["O", 0.3427, 0.3706, 0.8522], ["O", 0.9044, 0.7081, 0.7315], ["O", 0.8214, 0.9142, 0.8621], ["O", 0.2846, 0.8849, 0.8023], ["In", 0.7135, 0.8797, 0.8256], ["O", 0.4757, 0.4865, 0.9608], ["O", 0.6145, 0.9738, 0.851], ["O", 0.9576, 0.5191, 0.9096], ["O", 0.4962, 0.816, 0.6895], ["O", 0.001, 0.0031, 0.6276], ["O", 0.6144, 0.7249, 0.7966], ["In", 0.0872, 0.8193, 0.76], ["O", 0.1334, 0.65, 0.6902], ["In", 0.283, 0.4937, 0.8741], ["In", 0.6631, 0.9976, 0.6565], ["O", 0.0048, 0.0046, 0.9639], ["O", 0.9128, 0.7652, 0.9109], ["Sc", 0.9114, 0.5463, 0.7114], ["Sc", 0.3441, 0.3384, 0.6514], ["O", 0.1904, 0.0426, 0.9095], ["O", 0.1525, 0.8132, 0.6294], ["In", 0.9936, 0.0631, 0.7698], ["In", 0.482, 0.8156, 0.9405], ["O", 0.6801, 0.1851, 0.6762], ["In", 0.8554, 0.3444, 0.6522], ["O", 0.6555, 0.3219, 0.96], ["O", 0.6623, 0.8319, 0.9608], ["O", 0.8351, 0.1977, 0.9587], ["In", 0.8365, 0.8444, 0.942], ["Sc", 0.0207, 0.1693, 0.6514], ["In", 0.4907, 0.3283, 0.9409], ["O", 0.1489, 0.0363, 0.7448], ["O", 0.0156, 0.4982, 0.6276], ["O", 0.0002, 0.5133, 0.9626], ["O", 0.1747, 0.3159, 0.6282], ["Sc", 0.213, 0.6818, 0.8182], ["O", 0.0335, 0.2098, 0.7315], ["O", 0.155, 0.8248, 0.9597], ["O", 0.6515, 0.8339, 0.6315], ["Sc", 0.6913, 0.5173, 0.6516], ["Sc", 0.1942, 0.3596, 0.7074], ["O", 0.0686, 0.6363, 0.7801], ["O", 0.8158, 0.9044, 0.7424], ["In", 0.6383, 0.9031, 0.7257], ["O", 0.2108, 0.1477, 0.7962], ["O", 0.5903, 0.1314, 0.7941], ["O", 0.336, 0.8417, 0.9118], ["Sc", 0.5665, 0.1974, 0.7104], ["O", 0.943, 0.0451, 0.9124], ["In", 0.6601, 0.1628, 0.9336], ["Sc", 0.9839, 0.371, 0.9348], ["Sc", 0.8411, 0.8212, 0.7054], ["In", 0.9992, 0.9257, 0.8836], ["O", 0.0793, 0.2852, 0.7862], ["O", 0.3688, 0.4924, 0.6809], ["O", 0.02, 0.8961, 0.6844], ["O", 0.7963, 0.9953, 0.6896], ["O", 0.5113, 0.5094, 0.6294], ["O", 0.7281, 0.5084, 0.7855], ["In", 0.0815, 0.4555, 0.7639], ["Sc", 0.999, 0.8404, 0.6443], ["O", 0.0753, 0.3655, 0.8465], ["Sc", 0.4974, 0.1671, 0.6505], ["O", 0.6838, 0.4017, 0.7247], ["O", 0.3553, 0.1856, 0.6281], ["O", 0.4687, 0.1725, 0.7504], ["O", 0.8428, 0.1633, 0.63], ["In", 0.8895, 0.53, 0.8092], ["O", 0.1803, 0.2007, 0.6773], ["O", 0.7963, 0.3194, 0.8406], ["O", 0.3105, 0.156, 0.9611], ["O", 0.3383, 0.3085, 0.7224], ["O", 0.4686, 0.8126, 0.7531], ["O", 0.1507, 0.3281, 0.9592], ["O", 0.8379, 0.6727, 0.9624], ["O", 0.8346, 0.6767, 0.6272], ["In", 0.4539, 0.8291, 0.8801], ["O", 0.4154, 0.1298, 0.8487], ["O", 0.3344, 0.6663, 0.6311], ["O", 0.4922, 0.1781, 0.9126], ["O", 0.525, 0.3494, 0.6737], ["O", 0.9375, 0.4014, 0.7291], ["O", 0.4931, 0.9983, 0.9605], ["O", 0.3265, 0.6797, 0.851], ["In", 0.3083, 0.7285, 0.7166], ["O", 0.3328, 0.6458, 0.9622], ["Sc", 0.9866, 0.6623, 0.9385], ["In", 0.919, 0.2468, 0.8162], ["In", 0.5012, 0.6716, 0.6573], ["Sc", 0.3288, 0.2321, 0.7608], ["O", 0.5875, 0.6381, 0.739], ["In", 0.2367, 0.0191, 0.823], ["Sc", 0.166, 0.6559, 0.6491], ["O", 0.8433, 0.0481, 0.801], ["O", 0.6765, 0.3408, 0.6284], ["Sc", 0.7983, 0.052, 0.8888], ["O", 0.0298, 0.606, 0.8409], ["O", 0.9968, 0.3029, 0.6787], ["O", 0.955, 0.8511, 0.7867], ["O", 0.4332, 0.6482, 0.9044], ["In", 0.2531, 0.356, 0.8133], ["In", 0.3307, 0.2009, 0.88], ["O", 0.2686, 0.8717, 0.7377], ["In", 0.6856, 0.312, 0.7664], ["In", 0.2104, 0.0603, 0.703], ["O", 0.6701, 0.1109, 0.7319], ["O", 0.8335, 0.243, 0.9006], ["Sc", 0.1335, 0.1519, 0.9375]]}, "definitions": "The barrier for holes is the channel's valence edge less the insulator's, and that for electrons is the insulator's conduction edge less the channel's. By our own rule, the glass's valence edge passes over one filled level for every 20 anions, which in oxides usually puts it 0.2 to 0.7 eV under the highest, and with nitrogen can put it further. Its conduction edge passes over up to as many empty levels that are spread over fewer than ten atoms.", "run_times": ["r²SCAN and HSE06 on the channel's crystal (4 atoms): 11 s on 16 vCPUs (Intel Xeon).", "melt, quench and vibrations of the glass with PET-MAD, 6 runs (115 atoms): 2,616 to 2,950 s each on 4 vCPUs (AMD EPYC).", "r²SCAN relaxation of the glass in the DFT code, 6 runs (115 atoms): 189 to 421 s each on 16 vCPUs (AMD EPYC, Intel Xeon).", "levels of the glass in the DFT code, once with HSE06 and twice with dielectric-dependent PBE0, 6 runs (115 atoms): 357 to 938 s each on 16 vCPUs (AMD EPYC, Intel Xeon).", "melt and quench of the insulator on the channel with PET-MAD, 10 runs (297 atoms): 809 to 1,800 s each on 16 vCPUs (AMD EPYC, Intel Xeon).", "r²SCAN relaxation of the stack in the DFT code, 10 runs (387 atoms): 400 to 753 s each on 16 vCPUs (AMD EPYC, Intel Xeon)."]}